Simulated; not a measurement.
{"formula": "HfIrZn11", "space_group": "C2/m", "property": "Bader charges", "method": {"name": "r²SCAN, with Bader's analysis of the density", "program": "our DFT code", "known_error": "In our tests on over 100 crystals, our DFT code's and VASP's mean charges of an element differed by 0.01 e in the median, and by about 0.3 e at most, in perchlorates, where our DFT code's match a calculation with all the electrons."}, "notes": ["Sites are numbered by element in the order of the structure's list, and are given only where an element's atoms differ by 0.05 e or more.", "A Bader charge is not an oxidation state: in a salt it's usually smaller, and in an alloy it also counts how the atoms share the space.", "Our own script averages the atoms' charges, and gives any maximum of the density on a bond between two like atoms of a non-metal or metalloid to those atoms.", "Electrons between the atoms, as in an electride, count as an atom's unless the density has a maximum there.", "The values leave out spin–orbit coupling."], "structure": {"cell": {"a": 5.056, "b": 12.373, "c": 6.515, "beta": 111.3}, "sites": [["Hf", "2a", 0, 0, 0], ["Ir", "2c", 0, 0, 0.5], ["Zn", "2d", 0, 0.5, 0.5], ["Zn", "4e", 0.25, 0.25, 0], ["Zn", "8j", 0.1012, 0.3944, 0.2084], ["Zn", "8j", 0.1594, 0.1743, 0.3508]], "relaxed_in": "r²SCAN", "starting_structure": "a calculated one from the Alexandria database"}, "values": {"mean_charges_e": {"Hf": 1.55, "Ir": -1.36, "Zn": -0.02}, "charges_of_unlike_sites_e": {"Zn1": 0.15, "Zn2": -0.16, "Zn3": -0.05, "Zn4": 0.04}, "mean_basin_volumes_Å3": {"Hf": 16.3, "Ir": 20.4, "Zn": 13.9}}, "ground_state": {"method": "r²SCAN", "program": "our DFT code", "energy_above_hull_meV_per_atom": 72, "magnetic_order": "none"}, "run_times": {"this_property": ["Our DFT code, r²SCAN single point with Bader charges (13 atoms, 450 k-points): 21 s on 16 vCPUs (AMD EPYC)."]}}